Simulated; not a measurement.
{"formula": "Ca3LaTi4O12", "space_group": "Pm", "property": "plasma frequency and Fermi velocity", "method": {"name": "r²SCAN+U (U = 1.4 eV on Ti)", "program": "The DFT code and BoltzTraP2 26.3.1", "known_error": "In our tests on 28 metals, its plasma frequencies missed the measured ones by 13% in the median and were mostly too high, most of all in the magnets Fe and FeSn, at 1.7 and 2.6 times the measured."}, "notes": ["BoltzTraP2 interpolated the bands from 260 irreducible k-points. The sums over the Fermi surface are at 300 K, without spin–orbit coupling. The plasma frequency is Drude's, unscreened. All electrons are taken to have one mean free path λ, which isn't calculated. Correlations that make electrons heavier are left out.", "These figures depend on the U, and this method can leave a real Mott insulator metallic.", "These are the figures of the magnetic order that is given, and can change much with that order.", "The remaining notes are on the crystal's structure and ground state.", "r²SCAN+U can choose the wrong magnetic order, or give one to a crystal that really has none."], "caution": "The crystal's structure or ground state is in some doubt; see the notes after the results.", "values": {"plasma_frequency_eV": 1.85, "rms_fermi_velocity_1e5_m_per_s": 3.16, "resistivity_times_mean_free_path_1e-16_ohm_m2": 45.9, "lowest_plasma_frequency_eV": 1.67, "highest_plasma_frequency_eV": 1.94, "resistivity_times_mean_free_path_along_best_axis_1e-16_ohm_m2": 42.8, "resistivity_times_mean_free_path_along_worst_axis_1e-16_ohm_m2": 53.1, "spin_polarisation_of_current_percent": 100}, "structure": {"cell": {"a": 5.431, "b": 7.724, "c": 5.487, "beta": 90.09}, "sites": [["Ca", "1a", 0, 0, 0], ["Ca", "1a", 0.4853, 0, 0.506], ["Ca", "1b", 0.5007, 0.5, 0.5826], ["La", "1b", 0.9872, 0.5, 0.075], ["Ti", "2c", 0.4924, 0.2445, 0.0434], ["Ti", "2c", 0.9931, 0.2453, 0.5428], ["O", "1a", 0.5694, 0, 0.07], ["O", "1a", 0.916, 0, 0.5564], ["O", "1b", 0.068, 0.5, 0.5374], ["O", "1b", 0.429, 0.5, 0.0208], ["O", "2c", 0.2004, 0.213, 0.2517], ["O", "2c", 0.2804, 0.2083, 0.7567], ["O", "2c", 0.7036, 0.293, 0.3311], ["O", "2c", 0.7805, 0.2818, 0.8309]], "relaxed_in": "r²SCAN+U (U = 1.4 eV on Ti)", "starting_structure": "a guess, made by putting other elements into another crystal's structure, and relaxing or resizing it with learned potentials"}, "ground_state": {"method": "r²SCAN+U", "program": "dft", "energy_above_hull_meV_per_atom": 0, "magnetic_order": "ferromagnetic"}, "notes_on_the_results": {"notes": ["The plasma frequency is 1.67 eV at 13° from [101] and 1.94 across that direction, with a root mean square of 1.85.", "The resistivity times λ is 42.8 × 10⁻¹⁶ Ω m² at 14° from [10−1], 43.2 along b and 53.1 at 14° from [101], with a harmonic mean of 45.9.", "The mean plasma frequency is 1.85 eV for the majority spin and 0.04 eV for the minority spin, which add in squares. In these sums the two spins have 0.15 and 0.00 states per eV and atom. With one relaxation time, the current's spin polarisation is 100%, in favour of the majority spin.", "The remaining notes are on the crystal's structure and ground state.", "The ground state's Fermi level lies about 0.6 eV above a gap of about 2.8 eV, with 1 electron between them for every 20 atoms.", "The crystal comes out as a metal with its U, which suits insulators: a U favours moments, and an order of charges or orbitals that would open a gap can be missed."]}, "run_times": {"this_property": ["r²SCAN+U single point with band energies, 3 runs (20 atoms, 400 k-points, spin-polarised): from 88 s (bands at 108 k-points) to 2.2 min (bands at 320 k-points) on 16 vCPUs (AMD EPYC), summing to 5.6 min.", "BoltzTraP2, band interpolation and Boltzmann transport, 2 runs (20 atoms, 9 bands): 3 s (108 irreducible k-points) and 3 s (260 irreducible k-points) on 4 vCPUs (AMD EPYC).", "Together these used 89 vCPU-minutes."]}}